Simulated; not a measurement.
{"formula": "Ba8Mn3N8", "space_group": "C2/m", "property": "orbital make-up of the electronic states", "method": {"name": "r²SCAN, with Löwdin's projections of the states", "program": "our DFT code", "known_error": "In our tests on 61 crystals, our DFT code and VASP agreed within 0.05 eV on a centre and 1 point on a share nine times in ten, but another choice of orbitals often changes a share by 10 to 60% of itself, and typically moves a centre by 0.1 eV, or by 0.3 for an early metal's d and 0.7 for a metal's p."}, "notes": ["Our DFT code projects the states on free atoms' orbitals, made orthogonal by Löwdin's method, and our own script averages over energy, so counts and shares are approximate.", "A shell's centre is the mean energy of the middle 80% of its filled states, over all its element's atoms, and its marks are the means around their 10% and 90% points. Its count includes its share of the bonds, so a formally empty shell has one too.", "What a shell has below the lowest energy that is counted, as in the 2s bands of N, O and F, is left out, so its count can be short.", "Energies are from the Fermi level, and states are counted down to −12 eV, or −17 for Ba 5p. A shell may have gaps between its marks, so its centre is a mean and needn't be a level. Weight in a distant band can pull a mark far out, and the centre too.", "Densities of states are of both spins, and are converged to about 5%, except beside narrow peaks and in dips. Those at the Fermi level are averaged over about 0.1 eV, so beside a steep edge they take in its tail.", "The rest of the states lies in shells that aren't named, such as most elements' outer s, or in no orbital, as between the atoms. Most metals' empty p shells aren't projected on, so their neighbours' counts and shares take in part of that weight.", "The empty d shell of Ba is projected on for the shares, and not for the counts.", "The d shell of Ba is wide enough to take in part of the neighbours' states, so its weight at the Fermi level can be too high.", "These states are calculated without spin–orbit coupling, which would split Ba 5p.", "The remaining notes are on the crystal's structure and ground state.", "r²SCAN can give a metal moments that are too large, or that the real one lacks, and can choose the wrong order."], "caution": "The crystal's structure or ground state is in some doubt; see the notes after the results.", "values": {"filled_shells": {"Ba 5p": {"electrons_per_atom": 6.0, "centre_eV": -13.58, "lower_mark_eV": -14.8, "upper_mark_eV": -12.7}, "Mn 3d": {"electrons_per_atom": 5.3, "centre_eV": -3.11, "lower_mark_eV": -4.7, "upper_mark_eV": -0.7}, "N 2p": {"electrons_per_atom": 4.4, "centre_eV": -3.09, "lower_mark_eV": -4.5, "upper_mark_eV": -1.6}}, "states_at_the_fermi_level_per_eV_per_atom": 0.4, "mean_states_per_eV_per_atom_in_ranges_from_the_fermi_level": {"−1.5 to 0 eV": 0.29, "−0.3 to 0 eV": 0.46, "0 to 0.3 eV": 0.36, "0 to 1.5 eV": 0.47}, "shares_at_the_fermi_level_percent": {"Mn 3d": 34, "N 2p": 32, "Ba 5d": 26, "the rest": 8}, "states_at_the_fermi_level_per_eV_per_atom_of_its_element": {"Ba 5d": 0.25, "Mn 3d": 0.85, "N 2p": 0.3}}, "structure": {"cell": {"a": 20.058, "b": 5.597, "c": 7.983, "beta": 106.91}, "sites": [["Ba", "4i", 0.0982, 0, 0.4576], ["Ba", "4i", 0.1679, 0, 0.9636], ["Ba", "4i", 0.2993, 0, 0.6944], ["Ba", "4i", 0.4697, 0, 0.2413], ["Mn", "2a", 0, 0, 0], ["Mn", "4i", 0.3125, 0, 0.2974], ["N", "4i", 0.023, 0, 0.7897], ["N", "4i", 0.2319, 0, 0.333], ["N", "4i", 0.32, 0, 0.0918], ["N", "4i", 0.387, 0, 0.4759]], "relaxed_in": "r²SCAN", "starting_structure": "a calculated one from the Materials Project"}, "ground_state": {"method": "r²SCAN", "program": "our DFT code", "energy_above_hull_meV_per_atom": 49, "magnetic_order": "ferrimagnetic"}, "notes_on_the_results": {"notes": ["Within 1.5 eV of the Fermi level the density of states, per eV and atom and averaged over about 0.1 eV, is highest (0.79) at the upper end of that range. Within 1.5 eV of the Fermi level it is lowest (0.089) at −0.75 eV.", "The remaining notes are on the crystal's structure and ground state.", "Without a U, r²SCAN may turn an insulating nitride with moments into a metal: in our tests HSE06 opened a gap of over 0.3 eV in 12 of 40 such metals."]}, "run_times": {"this_property": ["Our DFT code, r²SCAN single point with density of states, 2 runs (19 atoms, 245 k-points, 1,296-point k-mesh for the density of states, spin-polarised): 15 to 24 min each on 16 vCPUs (AMD EPYC).", "Of these, the runs added for the analysis of the shells (methods run: r²SCAN) used 4.1 vCPU-hours.", "Of these, the runs added for the analysis of the Fermi level (methods run: r²SCAN) used 6.5 vCPU-hours.", "A calculation may also rest on runs that weren't added for it."]}}